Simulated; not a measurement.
{"formula": "La12Ga5Sn", "space_group": "Immm", "property": "Bader charges", "method": {"name": "r²SCAN, with Bader's analysis of the density", "program": "our DFT code", "known_error": "In our tests on over 100 crystals, our DFT code's and VASP's mean charges of an element differed by 0.01 e in the median, and by about 0.3 e at most, in perchlorates, where our DFT code's match a calculation with all the electrons."}, "notes": ["Sites are numbered by element in the order of the structure's list, and are given only where an element's atoms differ by 0.05 e or more.", "A Bader charge is not an oxidation state: in a salt it's usually smaller, and in an alloy it also counts how the atoms share the space.", "Our own script averages the atoms' charges, and gives any maximum of the density on a bond between two like atoms of a non-metal or metalloid to those atoms.", "Electrons between the atoms, as in an electride, count as an atom's unless the density has a maximum there.", "The values leave out spin–orbit coupling."], "structure": {"cell": {"a": 10.026, "b": 10.497, "c": 11.042}, "sites": [["La", "8l", 0, 0.1974, 0.227], ["La", "8m", 0.2948, 0, 0.323], ["La", "8n", 0.2721, 0.1746, 0], ["Ga", "2a", 0, 0, 0], ["Ga", "4g", 0, 0.3693, 0], ["Ga", "4j", 0.5, 0, 0.1168], ["Sn", "2c", 0.5, 0.5, 0]], "relaxed_in": "r²SCAN", "starting_structure": "a calculated one from the Alexandria database"}, "values": {"mean_charges_e": {"La": 0.86, "Ga": -1.64, "Sn": -2.11}, "charges_of_unlike_sites_e": {"La1": 0.69, "La2": 0.95, "La3": 0.94, "Ga1": -1.93, "Ga2": -1.54, "Ga3": -1.59}, "mean_basin_volumes_Å3": {"La": 31.0, "Ga": 31.4, "Sn": 51.5}}, "ground_state": {"method": "r²SCAN", "program": "our DFT code", "energy_above_hull_meV_per_atom": 39, "magnetic_order": "none"}, "run_times": {"this_property": ["Our DFT code, r²SCAN single point with Bader charges (18 atoms, 192 k-points): 37 s on 16 vCPUs (Intel Xeon)."]}}